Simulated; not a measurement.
{"title": "First ligand exchange, on hydroxylated β-Ga₂O₃(010), with 5.8 terminal OH and 5.8 bridging OH per nm²: GaEt₃ binds at O–H and loses Et as C₂H₆", "sort": "first ligand exchange", "process": "Steps of this sort occur in a precursor's half-cycle of atomic layer deposition. These molecules and this surface are one of many combinations that were calculated for comparison, and need not be a working process.", "equation": "O–H* + GaEt₃ → O–GaEt₂* + C₂H₆", "notation": "A star marks what is bound to the surface. Et is ethyl.", "surface": "hydroxylated β-Ga₂O₃(010), with 5.8 terminal OH and 5.8 bridging OH per nm²", "molecules": ["GaEt₃, triethylgallium (TEGa)", "C₂H₆, ethane"], "series": [{"series": "on several surfaces: GaEt₃ binds at X–H and loses Et as C₂H₆", "what_changes": "the surface", "here": "hydroxylated β-Ga₂O₃(010), with 5.8 terminal OH and 5.8 bridging OH per nm²"}, {"series": "on hydroxylated β-Ga₂O₃(010), with 5.8 terminal OH and 5.8 bridging OH per nm²: GaL₃ binds at O–H and loses L as HL", "what_changes": "the ligand L", "here": "Et"}, {"series": "on hydroxylated β-Ga₂O₃(010), with 5.8 terminal OH and 5.8 bridging OH per nm²: GaEt₃ loses one Et after another, the first as it arrives from the gas", "what_changes": "the number of ligands already lost", "here": 0}], "method": {"slab": "The slab was cut from the bulk crystal, with 6 planes, of which the lowest 2 are held. Water was split on it, at places that were sought with the learned potential PET-MAD and ranked in r²SCAN+rVV10. Its back has the same ending, which is held too. The cell has r²SCAN+rVV10's own lattice constants. For this record DFT relaxed all but the 64 held atoms of the slab's 168 (Ga₄₈H₃₂O₈₈), in a periodic cell of 11.59 by 12.21 Å at 104° (1.37 nm²) that is 27.5 Å high.", "dft": "Plane-wave PAW DFT in our DFT code, with a cutoff of 540 eV (around which the plane waves fade out), the Γ point alone, Gaussian smearing of 0.01 eV and a dipole correction. Each gas is one molecule in a box, at the same cutoff. Structures were converged on r²SCAN+rVV10's own forces, to 0.03 eV/Å unless a doubt says otherwise, by our optimiser, in which a learned potential only chooses the next point. Each energy is then a single point with a search for lower electronic states, magnetic ones included. The values in HSE06-D3(BJ), rev-vdW-DF2, RPBE and ωB97M-V are such single points on r²SCAN+rVV10's structures, and not those methods' own minima or saddles. RPBE has no dispersion term, so can put a state that dispersion binds, as it does a large adsorbed molecule, far too high.", "search": "Paths were searched with the potential PET-MAD (PET-MAD-S 1.6, learned from r²SCAN without spin), with D3(BJ) added. From 32 choices of reacting atoms it relaxed 224 poses with the bonds half made, tried to climb from 36 of them to saddles, and drove the bonds from 20 other starts, and found 50 paths, repeats included. The choices were of these sorts: at an OH bonded to one Ga, with that group's own hydrogen; at an OH bonded to one Ga, with the proton of a neighbour, an OH bonded to one Ga; at an OH bonded to one Ga, with the proton of a neighbour, an OH bonded to two Ga; at an OH bonded to two Ga, with that group's own hydrogen, from a start that also touches an OH bonded to one Ga; at an OH bonded to one Ga, with that group's own hydrogen, from a start that also touches an OH bonded to two Ga. A second learned potential made 192 further searches for saddles and relaxed 200 poses of the adsorbed gas. The path that is given began as the second potential's proposal. 10 of the lowest paths were then tried in DFT. The record gives one that runs downhill from the gas if there is one, and otherwise the lowest, preferring those without side reactions. Each saddle has a negative curvature in DFT, and was followed down on both sides. A lower path, or another reaction altogether, may exist. Any barrier between the gas and the path's start wasn't searched for in DFT.", "zero_point_terms": "They are harmonic, from the vibrations of 20 atoms at and around the reacting bonds, with all the others held. Each is for r²SCAN+rVV10's own states, and needn't suit a method whose value is between others. None is given for a value whose free molecule isn't wholly among those atoms.", "warnings": "The optimiser's points go through the program's interface for dynamics, which can warn of a trajectory's energy whenever the search jumps to an unrelated structure. A real change of electronic state at a given structure shows against its single point, and is then listed as a doubt."}, "known_errors": ["This sort of step missed our check against measurements. Against 4 measured apparent activation energies, of silanes with silica's OH and of water with Al–CH₃, with zero-point terms added, r²SCAN+rVV10 was off by 0.27 eV on average (31% of their mean size), and too low in 2. On the same structures the error was 0.26 eV (30%) in HSE06-D3(BJ), 0.28 eV (33%) in rev-vdW-DF2, 0.48 eV (56%) in RPBE. Of 5 differences over 0.3 eV between those cases, r²SCAN+rVV10 had the right sign in 3, and was off by 0.45 eV (55%) on average. One reference was measured in supercritical CO₂, and one is our slope through two measured rates. No barrier of a metal precursor, or on a nitride, was checked. As a rough test of energies, one molecule's ligand exchanges in r²SCAN+rVV10 released this share of a whole cycle's measured heat, which includes the film's condensation: 72% for Al₂O₃.", "In 97 random steps of this kind, searched with one potential, a second search with twice the tries found a path more than 0.1 eV lower, or one with no barrier, in 16, where barriers averaged 0.9 eV. Three slower ones hadn't ended, and neither search can find a mechanism that wasn't among its routes.", "On our structures, mostly of non-metals, VASP's single points repeated 133 of r²SCAN+rVV10's barriers to 0.008 eV on average (1% of their mean size), and 159 reaction energies to 0.012 eV (1%). A finer k-mesh moved such values by under 0.01 eV on average (under 1%), and by 0.17 eV at most.", "Energies are electronic ones, extrapolated to no smearing, with no zero-point, thermal or entropy terms and no spin–orbit coupling. They hold for this slab and coverage, and the slab's size wasn't varied for this case."], "doubts": ["Some of these results are doubtful; see the notes after them."], "reacting_bonds": {"site_and_mechanism": "at an OH bonded to two Ga, with that group's own hydrogen, from a start that also touches an OH bonded to one Ga", "bonds_to_form": ["H147–C171", "Ga169–O135"], "bonds_to_break": ["O135–H147", "Ga169–C171"], "pairs_that_the_search_drew_together": ["Ga169–O155"]}, "outcome": "One saddle was found on the path.", "values": [{"quantity": "barrier", "definition": "The energy of the saddle less that of the adsorbed complex. The path itself starts 0.19 eV above the latter, and no barrier between those two was calculated.", "eV": {"r²SCAN+rVV10": 0.75, "HSE06-D3(BJ)": 0.78, "rev-vdW-DF2": 0.72, "RPBE": 0.65, "ωB97M-V": 0.88}, "agreement": "The slab's 4 methods with dispersion span 0.16 eV, or 21% of r²SCAN+rVV10's value.", "zero_point_term_to_add_eV": {"r²SCAN+rVV10": -0.09}}, {"quantity": "saddle's energy from the gas", "definition": "The energy of the saddle less that of the reactants apart. It's negative where the saddle lies below the gas's level.", "eV": {"r²SCAN+rVV10": -0.58, "HSE06-D3(BJ)": -0.48, "rev-vdW-DF2": -0.33, "RPBE": 1.16, "ωB97M-V": -0.45}, "agreement": "The slab's 4 methods with dispersion agree on the sign, and span 0.25 eV, or 43% of r²SCAN+rVV10's value. RPBE, without dispersion, has the opposite sign to r²SCAN+rVV10."}, {"quantity": "reverse barrier", "definition": "The energy of the saddle less that of the path's end.", "eV": {"r²SCAN+rVV10": 1.51, "HSE06-D3(BJ)": 1.52, "rev-vdW-DF2": 1.38, "RPBE": 1.58, "ωB97M-V": 1.67}, "agreement": "The slab's 4 methods with dispersion span 0.29 eV, or 19% of r²SCAN+rVV10's value.", "zero_point_term_to_add_eV": {"r²SCAN+rVV10": -0.12}}, {"quantity": "largest rise", "definition": "Each method's own largest rise from one state to a later one, between the reactants and the products, among the states that it calculated. In r²SCAN+rVV10 it's from the adsorbed complex to the saddle.", "eV": {"r²SCAN+rVV10": 0.75, "HSE06-D3(BJ)": 0.78, "rev-vdW-DF2": 0.72, "RPBE": 1.16, "ωB97M-V": 0.88}, "agreement": "The slab's 4 methods with dispersion span 0.16 eV, or 21% of r²SCAN+rVV10's value.", "zero_point_term_to_add_eV": {"r²SCAN+rVV10": -0.09}}, {"quantity": "adsorption energy", "definition": "The energy of the adsorbed complex less that of the reactants apart. It's negative where the gas binds, before it reacts. Only places near the reacting sites were searched.", "eV": {"r²SCAN+rVV10": -1.34, "HSE06-D3(BJ)": -1.26, "rev-vdW-DF2": -1.05, "RPBE": 0.51, "ωB97M-V": -1.32}, "agreement": "The slab's 4 methods with dispersion agree on the sign, and span 0.29 eV, or 22% of r²SCAN+rVV10's value. RPBE, without dispersion, has the opposite sign to r²SCAN+rVV10."}, {"quantity": "reaction energy", "definition": "The energy of the products apart less that of the reactants apart. It's negative where the step releases energy. The surface after was relaxed from this path's end, and may not be in its lowest form.", "eV": {"r²SCAN+rVV10": -1.81, "HSE06-D3(BJ)": -1.74, "rev-vdW-DF2": -1.5, "RPBE": -0.72, "ωB97M-V": -1.81}, "agreement": "The slab's 4 methods with dispersion agree on the sign, and span 0.31 eV, or 17% of r²SCAN+rVV10's value. RPBE, without dispersion, has the same sign as r²SCAN+rVV10."}, {"quantity": "reaction energy to the lowest product found", "definition": "The same equation's energy, to the lowest product of a separate search over sites and conformers, which a learned potential proposed and DFT relaxed. No path to that product was calculated. This case's series take this value. Its route or site, before it relaxed: at an OH bonded to two Ga, with that group's own hydrogen, from a start that also touches an OH bonded to one Ga. In it O138 is bonded to Ga118, Ga126 and Ga169; O156 is bonded to H162, Ga128 and Ga169; Ga169 is bonded to O138, C178, C185 and O156.", "eV": {"r²SCAN+rVV10": -2.27, "HSE06-D3(BJ)": -2.2, "rev-vdW-DF2": -1.94, "RPBE": -0.78, "ωB97M-V": -2.25}, "agreement": "The slab's 4 methods with dispersion agree on the sign, and span 0.33 eV, or 15% of r²SCAN+rVV10's value. RPBE, without dispersion, has the same sign as r²SCAN+rVV10."}, {"quantity": "reaction energy before anything leaves", "definition": "The energy of the path's end less that of the reactants apart.", "eV": {"r²SCAN+rVV10": -2.09, "HSE06-D3(BJ)": -2.0, "rev-vdW-DF2": -1.71, "RPBE": -0.42, "ωB97M-V": -2.12}, "agreement": "The slab's 4 methods with dispersion agree on the sign, and span 0.41 eV, or 20% of r²SCAN+rVV10's value. RPBE, without dispersion, has the same sign as r²SCAN+rVV10."}, {"quantity": "desorption energy of what leaves", "definition": "The energy of the products apart less that of the path's end. It includes the surface's relaxation afterwards, and no barrier to it was searched for.", "eV": {"r²SCAN+rVV10": 0.28, "HSE06-D3(BJ)": 0.26, "rev-vdW-DF2": 0.22, "RPBE": -0.31, "ωB97M-V": 0.31}, "agreement": "The slab's 4 methods with dispersion agree on the sign, and span 0.09 eV, or 32% of r²SCAN+rVV10's value. RPBE, without dispersion, has the opposite sign to r²SCAN+rVV10.", "zero_point_term_to_add_eV": {"r²SCAN+rVV10": -0.04}}], "rate_constants": {"about": "log₁₀ of rates in s⁻¹ over one saddle at one site, by harmonic transition-state theory. Each takes its method's energies, and r²SCAN+rVV10's quantum vibrations of the atoms that the zero-point terms cover, with those under 50 cm⁻¹ raised to that. The spread is that of the methods with dispersion. It isn't the whole error, since tunnelling, other paths, anharmonic motion and the other atoms' entropy are left out. None is given where a barrier is too low for the theory, or from a molecule that the method binds by under 3kT. They haven't been checked against measurements, and aren't rates of growth or etching.", "tables": [{"of": "From the adsorbed complex over the saddle. The molecule can desorb instead, so this doesn't rank gases by how readily they react.", "rates": [{"celsius": 100, "log10_per_second": {"r²SCAN+rVV10": 3.5, "HSE06-D3(BJ)": 3.2, "rev-vdW-DF2": 4.0, "RPBE": null, "ωB97M-V": 1.8}, "spread_in_decades": 2.2}, {"celsius": 200, "log10_per_second": {"r²SCAN+rVV10": 5.4, "HSE06-D3(BJ)": 5.1, "rev-vdW-DF2": 5.8, "RPBE": null, "ωB97M-V": 4.1}, "spread_in_decades": 1.7}, {"celsius": 300, "log10_per_second": {"r²SCAN+rVV10": 6.6, "HSE06-D3(BJ)": 6.4, "rev-vdW-DF2": 6.9, "RPBE": null, "ωB97M-V": 5.5}, "spread_in_decades": 1.4}, {"celsius": 400, "log10_per_second": {"r²SCAN+rVV10": 7.5, "HSE06-D3(BJ)": 7.3, "rev-vdW-DF2": 7.7, "RPBE": null, "ωB97M-V": 6.6}, "spread_in_decades": 1.1}]}, {"of": "Backwards from the path's end over the saddle. The molecule can desorb instead, so this doesn't rank gases by how readily they react.", "rates": [{"celsius": 100, "log10_per_second": {"r²SCAN+rVV10": -7.4, "HSE06-D3(BJ)": -7.6, "rev-vdW-DF2": -5.7, "RPBE": null, "ωB97M-V": -9.6}, "spread_in_decades": 3.9}, {"celsius": 200, "log10_per_second": {"r²SCAN+rVV10": -3.5, "HSE06-D3(BJ)": -3.6, "rev-vdW-DF2": -2.1, "RPBE": null, "ωB97M-V": -5.2}, "spread_in_decades": 3.1}, {"celsius": 300, "log10_per_second": {"r²SCAN+rVV10": -0.9, "HSE06-D3(BJ)": -1.0, "rev-vdW-DF2": 0.2, "RPBE": null, "ωB97M-V": -2.3}, "spread_in_decades": 2.5}, {"celsius": 400, "log10_per_second": {"r²SCAN+rVV10": 0.9, "HSE06-D3(BJ)": 0.8, "rev-vdW-DF2": 1.9, "RPBE": null, "ωB97M-V": -0.3}, "spread_in_decades": 2.2}]}]}, "states": {"about": "All of these are r²SCAN+rVV10's, unless a key names another method. An atom's number is its place in the cell, and a bonded neighbour is any atom within about 1.3 times the sum of the covalent radii, which at a saddle can be a mere contact. Energies count from the surface before the step, with any arriving gas far away. An imaginary wavenumber is from DFT's curvature along a direction that the optimiser's model gave, so its size is a lower limit. Stiff vibrations are the harmonic ones above 1300 cm⁻¹, of the atoms around the reacting bonds alone. A slab's gap and edges are those of the whole thin slab at its k-points, surface states and underside included, so they aren't the material's own. Where a molecule has no bound empty level, its LUMO is a state of its box. The dipole is the whole cell's, and is positive where its positive end is on top.", "in_order": [{"state": "the surface before the step", "is": "a minimum", "lengths_Å": {"O135–H147": 0.99}, "stiff_vibrations_per_cm": [3323, 3830], "bonded_neighbours_Å": {"O135": "H147 0.99, Ga109 1.85, Ga127 1.94", "H147": "O135 0.99", "O155": "H161 0.96, Ga127 1.86"}, "bader_charges_e": {"O135": -1.29, "H147": 0.64, "O155": -1.25}, "gap_eV": {"r²SCAN+rVV10": 3.46, "HSE06-D3(BJ)": 4.69}, "band_edges_from_the_vacuum_eV": {"r²SCAN+rVV10": {"highest_filled": -6.92, "lowest_empty": -3.46}, "HSE06-D3(BJ)": {"highest_filled": -7.78, "lowest_empty": -3.09}}, "dipole_e_Å": -0.04}, {"state": "the arriving gas", "is": "a molecule of GaC₆H₁₅", "lengths_Å": {"Ga169–C171": 1.97}, "bonded_neighbours_Å": {"Ga169": "C185 1.97, C171 1.97, C178 1.97", "C171": "H175 1.10, H176 1.10, C170 1.53, Ga169 1.97"}, "bader_charges_e": {"Ga169": 1.26, "C171": -0.36}, "homo_lumo_gap_eV": {"r²SCAN+rVV10": 4.79, "HSE06-D3(BJ)": 5.53}}, {"state": "the adsorbed complex", "is": "a minimum off the path, the lowest that was found with the gas whole, which may lie at another site", "energy_eV": -1.34, "lengths_Å": {"Ga169–C171": 1.99, "Ga169–O154": 2.12, "H186–Ga126": 2.5}, "bonded_neighbours_Å": {"Ga126": "O106 1.88, O131 1.89, O154 1.90, O138 1.92, O114 2.06", "O154": "H168 0.97, Ga126 1.90, Ga169 2.12", "Ga169": "C185 1.99, C178 1.99, C171 1.99, O154 2.12", "C171": "H175 1.09, H176 1.10, C170 1.53, Ga169 1.99", "H186": "C184 1.10"}, "bader_charges_e": {"Ga126": 2.0, "O154": -1.28, "Ga169": 1.37, "C171": -0.34, "H186": -0.09, "sum over the atoms from the gas": -0.04}, "gap_eV": {"r²SCAN+rVV10": 1.52, "HSE06-D3(BJ)": 2.42}, "dipole_e_Å": -0.41, "other_bonds_since_the_reactants": "O154–Ga169 formed"}, {"state": "the path's start", "is": "a minimum", "energy_eV": -1.15, "lengths_Å": {"H147–C171": 2.73, "Ga169–O135": 3.45, "O135–H147": 1.0, "Ga169–C171": 2.01, "Ga169–O155": 2.2}}, {"state": "the saddle", "is": "a saddle", "energy_eV": -0.58, "lengths_Å": {"H147–C171": 1.4, "Ga169–O135": 2.99, "O135–H147": 1.27, "Ga169–C171": 2.19, "Ga169–O155": 2.03}, "angles_deg": {"O135–H147–C171": 165, "Ga169–C171–H147": 69, "H147–O135–Ga169": 38, "C171–Ga169–O135": 59}, "imaginary_wavenumber_per_cm": 1126, "bonded_neighbours_Å": {"O135": "Ga109 1.83, Ga127 1.87", "H147": "C171 1.40", "O155": "H161 0.96, Ga127 1.95, Ga169 2.03", "Ga169": "C185 1.96, C178 1.98, C171 2.19, O155 2.03", "C171": "H175 1.09, H176 1.10, H147 1.40, C170 1.53, Ga169 2.19"}, "bader_charges_e": {"O135": -1.28, "H147": 0.45, "O155": -1.26, "Ga169": 1.42, "C171": -0.43}, "gap_eV": {"r²SCAN+rVV10": 2.66, "HSE06-D3(BJ)": 3.57}, "dipole_e_Å": 0.01}, {"state": "the path's end", "is": "a minimum", "energy_eV": -2.09, "lengths_Å": {"H147–C171": 1.1, "Ga169–O135": 1.94, "O135–H147": 3.84, "Ga169–C171": 3.98, "Ga169–O155": 2.01}, "bonded_neighbours_Å": {"O135": "Ga109 1.83, Ga127 1.90, Ga169 1.94", "H147": "C171 1.10", "O155": "H161 0.96, Ga127 1.92, Ga169 2.01", "Ga169": "O135 1.94, O155 2.01, C185 1.96, C178 1.97", "C171": "H176 1.09, H175 1.09, H147 1.10, C170 1.52"}, "bader_charges_e": {"O135": -1.32, "H147": -0.05, "O155": -1.24, "Ga169": 1.51, "C171": 0.04}, "gap_eV": {"r²SCAN+rVV10": 2.5, "HSE06-D3(BJ)": 3.44}, "dipole_e_Å": 0.0}, {"state": "the surface after the step", "is": "a minimum", "lengths_Å": {"Ga169–O135": 1.92, "Ga169–O155": 2.01}, "stiff_vibrations_per_cm": [1430, 1438, 2988, 3005, 3021, 3050, 3807], "bonded_neighbours_Å": {"O135": "Ga109 1.83, Ga127 1.90, Ga169 1.92", "O155": "H161 0.96, Ga127 1.93, Ga169 2.01", "Ga169": "O135 1.92, O155 2.01, C185 1.96, C178 1.97"}, "bader_charges_e": {"O135": -1.33, "O155": -1.24, "Ga169": 1.52}, "gap_eV": {"r²SCAN+rVV10": 2.55, "HSE06-D3(BJ)": 3.5}, "band_edges_from_the_vacuum_eV": {"r²SCAN+rVV10": {"highest_filled": -5.94, "lowest_empty": -3.39}, "HSE06-D3(BJ)": {"highest_filled": -6.53, "lowest_empty": -3.03}}, "dipole_e_Å": -0.01}, {"state": "the leaving gas", "is": "a molecule of C₂H₆", "lengths_Å": {"H147–C171": 1.09}, "bonded_neighbours_Å": {"H147": "C171 1.09", "C171": "H175 1.09, H176 1.09, H147 1.09, C170 1.52"}, "bader_charges_e": {"H147": -0.02, "C171": 0.06}, "homo_lumo_gap_eV": {"r²SCAN+rVV10": 8.37, "HSE06-D3(BJ)": 8.77}}]}, "structures": {"about": "Positions in Å of the reacting groups and the atoms that hold them, with the vacuum along +z. The slab is periodic in its plane, so two bonded atoms may be printed a cell apart. The minima and saddles are r²SCAN+rVV10's.", "the path's start": "Ga109 5.87 4.86 14.09; Ga127 5.57 7.84 15.53; O135 5.85 5.92 15.60; H147 5.35 5.44 16.31; O155 4.70 7.53 17.17; H161 4.25 8.30 17.54; Ga169 5.89 6.89 18.91; C170 8.14 5.08 19.33; C171 6.78 5.11 18.62; H172 8.59 4.08 19.32; H173 8.84 5.78 18.87; H174 8.06 5.37 20.38; H175 6.13 4.33 19.03; H176 6.91 4.88 17.56; C177 6.62 9.69 19.52; C178 7.17 8.42 18.86; H179 7.36 10.50 19.56; H180 5.75 10.08 18.98; H181 6.29 9.50 20.54; H182 7.46 8.62 17.82; H183 8.08 8.11 19.37; C184 3.25 7.96 19.83; C185 4.36 6.97 20.18; H186 3.63 8.97 19.66; H187 2.70 7.65 18.94; H188 2.50 8.05 20.63; H189 3.94 5.97 20.29; H190 4.78 7.23 21.16", "the saddle": "Ga109 5.84 4.93 14.21; Ga127 5.55 7.84 15.49; O135 5.88 6.01 15.68; H147 6.06 5.56 16.85; O155 4.50 7.61 17.11; H161 4.02 8.37 17.44; Ga169 5.63 6.75 18.56; C170 7.58 4.68 18.79; C171 6.29 4.74 17.97; H172 7.91 3.65 18.93; H173 8.39 5.24 18.30; H174 7.46 5.12 19.78; H175 5.44 4.32 18.51; H176 6.37 4.04 17.13; C177 6.83 9.30 19.21; C178 7.18 7.98 18.52; H179 7.65 10.02 19.17; H180 5.96 9.78 18.76; H181 6.59 9.13 20.27; H182 7.47 8.16 17.48; H183 8.04 7.51 18.99; C184 3.36 7.67 20.15; C185 4.32 6.48 20.01; H186 3.88 8.61 20.30; H187 2.73 7.77 19.26; H188 2.68 7.54 21.00; H189 3.77 5.57 19.79; H190 4.86 6.32 20.95", "the path's end": "Ga109 5.81 4.92 14.27; Ga127 5.57 7.87 15.49; O135 5.88 6.01 15.74; H147 7.54 3.47 18.10; O155 4.87 7.73 17.28; H161 5.08 8.49 17.83; Ga169 5.85 6.02 17.67; C170 8.28 3.63 20.13; C171 7.86 2.82 18.91; H172 8.59 2.97 20.95; H173 9.13 4.29 19.92; H174 7.47 4.25 20.50; H175 7.03 2.16 19.14; H176 8.67 2.20 18.53; C177 7.21 7.40 19.83; C178 7.48 6.81 18.44; H179 8.11 7.86 20.26; H180 6.44 8.17 19.81; H181 6.87 6.64 20.53; H182 7.82 7.60 17.76; H183 8.30 6.10 18.49; C184 3.62 5.33 19.38; C185 4.71 4.68 18.54; H186 4.05 5.98 20.15; H187 2.95 5.94 18.77; H188 3.00 4.59 19.89; H189 4.28 3.99 17.81; H190 5.36 4.06 19.17"}, "notes_on_the_results": {"doubts": ["Another proposed path, which might be lower, came to nothing in DFT. It reacted in another way first."]}, "run_times": ["search for the step's paths with the learned potential PET-MAD and D3(BJ) (190 atoms): 5,310 s on 16 vCPUs (Intel Xeon).", "first guesses at the step's saddles with the learned potential PET-MAD and D3(BJ) (190 atoms): 871 s on 16 vCPUs (AMD EPYC).", "searches for saddles and their ends with a learned potential, and not DFT, 3 runs (190 atoms): 38 to 215 s each on one shared H100.", "turning groups about their bonds, with no energies: 3 s on 4 vCPUs (AMD EPYC).", "relaxations with a learned potential, and not DFT, 2 runs (182 to 190 atoms): 48 to 80 s each on one shared H100.", "checks of the proposed structures with the learned potential PET-MAD and D3(BJ), 2 runs (190 atoms): 61 to 576 s each on 8 vCPUs (AMD EPYC).", "r²SCAN+rVV10 relaxation in our DFT code, with the learned potential PET-MAD choosing the steps, 11 runs (168 to 190 atoms): 39 to 136 s each on 16 vCPUs (AMD EPYC, Intel Xeon).", "r²SCAN+rVV10 single point in our DFT code, with a search for lower electronic states, 14 runs (168 to 190 atoms): 55 to 115 s each on 16 vCPUs (AMD EPYC).", "r²SCAN+rVV10 relaxation of a molecule in our DFT code, with the learned potential PET-MAD choosing the steps, 3 runs (8 to 22 atoms): 28 to 37 s each on 8 vCPUs (AMD EPYC).", "r²SCAN+rVV10 single point of a molecule in our DFT code, with a search for lower electronic states, 3 runs (8 to 22 atoms): 21 to 35 s each on 8 vCPUs (AMD EPYC).", "r²SCAN+rVV10 search for saddles and their ends in our DFT code, with the learned potential PET-MAD choosing the steps (190 atoms): 5,243 s on 16 vCPUs (AMD EPYC).", "search for the lowest product with the learned potential PET-MAD and D3(BJ) (190 atoms): 984 s on 16 vCPUs (AMD EPYC).", "rev-vdW-DF2 single point in our DFT code, with a search for lower electronic states, 2 runs (168 to 182 atoms): 60 to 86 s each on 16 vCPUs (AMD EPYC).", "RPBE single point in our DFT code, with a search for lower electronic states, 2 runs (168 to 182 atoms): 49 to 61 s each on 16 vCPUs (AMD EPYC, Intel Xeon).", "HSE06-D3(BJ) single point in our DFT code, with a search for lower electronic states, 2 runs (168 to 182 atoms): 18 to 19 s each on one H200.", "ωB97M-V single point in our DFT code, with a search for lower electronic states, 2 runs (168 to 182 atoms): 32 to 33 s each on one H200.", "rev-vdW-DF2 single point of a molecule in our DFT code, with a search for lower electronic states, 2 runs (8 to 22 atoms): 20 to 25 s each on 8 vCPUs (AMD EPYC).", "RPBE single point of a molecule in our DFT code, with a search for lower electronic states, 2 runs (8 to 22 atoms): 11 to 16 s each on 8 vCPUs (AMD EPYC).", "HSE06-D3(BJ) single point of a molecule in our DFT code, with a search for lower electronic states (22 atoms): 9 s on one H200.", "ωB97M-V single point of a molecule in our DFT code, with a search for lower electronic states (22 atoms): 14 s on one H200.", "HSE06-D3(BJ) single point of a molecule in our DFT code, with a search for lower electronic states (8 atoms): 24 s on 8 vCPUs (AMD EPYC).", "ωB97M-V single point of a molecule in our DFT code, with a search for lower electronic states (8 atoms): 52 s on 8 vCPUs (AMD EPYC).", "rev-vdW-DF2 single points on 4 structures in our DFT code, with a search for lower electronic states (190 atoms): 357 s on 16 vCPUs (AMD EPYC).", "RPBE single points on 4 structures in our DFT code, with a search for lower electronic states (190 atoms): 253 s on 16 vCPUs (AMD EPYC).", "HSE06-D3(BJ) single points on 4 structures in our DFT code, with a search for lower electronic states (190 atoms): 59 s on one H200.", "ωB97M-V single points on 4 structures in our DFT code, with a search for lower electronic states (190 atoms): 136 s on one H200.", "r²SCAN+rVV10 force constants by finite differences in our DFT code, 5 runs (168 to 190 atoms): 440 to 1,749 s each on 16 vCPUs (AMD EPYC).", "r²SCAN+rVV10 force constants by finite differences in our DFT code, 2 runs (8 to 22 atoms): 179 to 700 s each on 8 vCPUs (AMD EPYC)."]}